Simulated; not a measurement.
{"fragment": "CH3CH2CH2", "formula": "C3H7", "face": "ε-TaN(10-11)", "about": "Part of a network of reactions for the thermal atomic layer deposition of TaN on itself. The slab was cut from the crystal at rev-vdW-DF2's lattice (a = 5.210, c = 2.913 Å), and is 9.2 Å thick, with its lowest 58% of atoms held and N outermost. In rev-vdW-DF2 it had the lowest surface energy of 12 endings with the film's own formula, of 4 low-index faces that aren't polar, each in its smallest cell. In rev-vdW-DF2's tests of this slab with Cl, CO and an adatom, a finer k-mesh than the energies' moved an energy of adsorption by up to 0.02 eV (0.7%), a wider cell (where the site was the same) by 0.006 eV (0.3%), and more held layers by 0.03 eV (1.1%), where the percentages are of those energies' mean size. Vibrations are taken on a rigid slab, so by the reduced mass the stretch of a bond to one of its N, other than H's, can be a quarter or more too low. The film is taken to be this form of the crystal, though it may grow in another, or be amorphous.", "method": "Plane-wave PAW DFT. rev-vdW-DF2 made the structures and vibrations, from starts that learned potentials proposed, and r²SCAN+rVV10, optB88-vdW and RPBE are single points on those structures. optB88-vdW is close kin to rev-vdW-DF2, so their agreement shows little, and RPBE has no dispersion, so it binds large fragments too weakly. A star marks what is adsorbed. Each fragment is alone in its cell on a clean face, where a film that grows is crowded and rough. Energies are electronic, with no zero-point energy unless they say so. The slab is Ta48N48, with its lowest 56 atoms held, in a cell of 1.12 nm² by 25 Å, with a dipole correction. Its k-mesh is 2×2 shifted for structures and 3×3 shifted for energies, which are extrapolated from a Gaussian smearing of 0.2 eV. Each energy had a search for lower electronic states. rev-vdW-DF2's also tested for a magnet, and the other methods have spin only where it found one. Free molecules and solids were relaxed in rev-vdW-DF2 too, in cells and meshes of their own, and each method has one cutoff for them and the slab. Atoms count as bonded within 1.22 times the sum of their covalent radii plus 0.1 Å, and hollows of different stacking aren't told apart. Wavenumbers are with the slab held still, so by the reduced mass the stretch of a bond to one of its atoms is too low, by up to about half where that atom is much the lighter.", "search": "The learned potential PET-MAD relaxed 112 starts, which were made by docking it at random sites. It then tried 64 changes to the lowest. Another learned potential relaxed 144 more starts. DFT relaxed 5 of the proposed structures.", "known_errors": ["Against 9 binding energies of H, O and small molecules on Ru, Rh and Ir, derived from measurements, the mean absolute error was 0.33 eV (29% of the mean size) in rev-vdW-DF2, 0.49 (43%) in r²SCAN+rVV10, 0.33 (29%) in optB88-vdW and 0.29 (25%) in RPBE. In rev-vdW-DF2, all of them were too strong. RPBE's error is mostly that of NH₃ and two alkanes, which it binds too weakly or not at all. In rev-vdW-DF2, 7 differences between them of over 0.2 eV (0.61 on average) were 25% off, and 100% had the right sign. So rev-vdW-DF2 missed our pass mark (0.2 eV and 25%, with differences under 50% off and 85% right in sign). Trends between faces are barely tested. No measured case had a halogen, a precursor or a large ligand, or was on Mo or a compound.", "A random 75 early fragments were searched again, about three times as hard and from another seed. In rev-vdW-DF2 that found a state over 0.1 eV lower (3% of a mean formation energy) in 6 of them, by at most 0.8 eV. The larger ones among them had had about 50 to 65 starts on PET-MAD, where later ones have 112."], "formation_energy_eV": {"reaction": "3 CH4(g) → CH3CH2CH2* + 2.5 H2(g)", "rev-vdW-DF2": 0.64, "r²SCAN+rVV10": 0.67, "optB88-vdW": 0.62, "RPBE": 1.8, "range": "1.18 eV, 127% of their mean size (0.05 eV without RPBE)", "signs": "agree"}, "in_rev-vdW-DF2": {"bonded": "C to 2 Ta; C to 1 Ta; H to 1 Ta", "bonds_to_the_slab_Å": {"C1–Ta(s)": [2.31, 2.58], "C4–Ta(s)": [2.5], "H6–Ta(s)": [2.01]}, "own_bonds_Å": {"C1–C4": 1.53, "C4–H6": 1.17, "C4–C7": 1.53}, "bader_charge_e": -0.45, "bader_charges_e": {"C1": -0.47, "C4": -0.03, "C7": 0.04}, "work_function_eV": {"clean": 4.28, "with_it": 3.75}, "d_band_centre_of_the_bonded_atoms_when_clean_eV": 0.93, "largest_move_of_a_slab_atom_Å": 0.06, "wavenumbers_cm-1": "63 91 136 177 238 290 368 466 649 725 854 983 999 1032 1116 1164 1278 1297 1357 1374 1442 1444 1585 2313 2944 2949 2962 3009 3019 3027", "poses_and_their_eV_above_it_on_the_structures_mesh": [["C to 2 Ta; C to 1 Ta; H to 1 Ta", 0.0], ["C to 2 Ta; C to 1 Ta; H to 1 Ta", 0.04], ["C to 1 Ta (×2); H to 1 Ta", 0.28], ["C to 1 Ta", 0.31]], "structure_Å": "C1 0.00 0.00 1.05; H2 -0.29 -1.05 1.18; H3 1.03 0.13 1.41; C4 -0.95 0.87 1.89; H5 -1.88 0.33 2.11; H6 -1.37 1.82 1.37; C7 -0.31 1.45 3.14; H8 -1.01 2.10 3.69; H9 0.58 2.05 2.87; H10 0.01 0.64 3.81; Ta(s) 0.53 -1.11 -1.21; Ta(s) -0.72 1.54 -0.51"}, "run_times": ["a search for a fragment's poses with the learned potential PET-MAD (106 atoms): 480 s on 16 vCPUs (Intel Xeon).", "relaxations with a learned potential, and not DFT (106 atoms): 24 s on one shared H100.", "rev-vdW-DF2 relaxation of a slab, 6 runs (96 to 106 atoms): 72 to 287 s each on 16 vCPUs (AMD EPYC, Intel Xeon).", "rev-vdW-DF2 single point on a slab, with a search for lower electronic states, 3 runs (96 to 106 atoms): 51 to 1,107 s each on 16 vCPUs (Intel Xeon).", "r²SCAN+rVV10 single point on a slab, with a search for lower electronic states, 2 runs (96 to 106 atoms): 296 to 514 s each on 16 vCPUs (AMD EPYC, Intel Xeon).", "optB88-vdW single point on a slab, with a search for lower electronic states, 2 runs (96 to 106 atoms): 78 to 109 s each on 16 vCPUs (AMD EPYC).", "RPBE single point on a slab, with a search for lower electronic states, 2 runs (96 to 106 atoms): 99 to 153 s each on 16 vCPUs (Intel Xeon).", "rev-vdW-DF2 force constants of an adsorbate by finite differences in the DFT code, 2 runs (106 atoms): 1,479 to 1,555 s each on 16 vCPUs (Intel Xeon)."]}